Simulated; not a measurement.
{"formula": "Ba3SrIn4", "space_group": "P4/mmm", "property": "Bader charges", "method": {"name": "r²SCAN, with Bader's analysis of the density", "program": "our DFT code", "known_error": "In our tests on over 100 crystals, our DFT code's and VASP's mean charges of an element differed by 0.01 e in the median, and by about 0.3 e at most, in perchlorates, where our DFT code's match a calculation with all the electrons."}, "notes": ["Sites are numbered by element in the order of the structure's list, and are given only where an element's atoms differ by 0.05 e or more.", "A Bader charge is not an oxidation state: in a salt it's usually smaller, and in an alloy it also counts how the atoms share the space.", "Our own script averages the atoms' charges, and gives any maximum of the density on a bond between two like atoms of a non-metal or metalloid to those atoms.", "Electrons between the atoms, as in an electride, count as an atom's unless the density has a maximum there."], "caution": "The crystal's structure or ground state is in some doubt; see the notes after the results.", "values": {"mean_charges_e": {"Ba": 1.13, "Sr": 1.29, "In": -1.17}, "charges_of_unlike_sites_e": {"In1": -1.14, "In2": -1.21}, "mean_basin_volumes_Å3": {"Ba": 31.5, "Sr": 22.1, "In": 46.6}}, "structure": {"cell": {"a": 4.228, "c": 16.958}, "sites": [["Ba", "1a", 0, 0, 0], ["Ba", "2g", 0, 0, 0.2566], ["Sr", "1b", 0, 0, 0.5], ["In", "2h", 0.5, 0.5, 0.1254], ["In", "2h", 0.5, 0.5, 0.391]], "relaxed_in": "r²SCAN", "starting_structure": "a calculated one from the Alexandria database"}, "ground_state": {"method": "r²SCAN", "program": "our DFT code", "energy_above_hull_meV_per_atom": 41, "magnetic_order": "antiferromagnetic"}, "notes_on_the_results": {"notes": ["The remaining notes are on the crystal's structure and ground state.", "Only some starts reach its moments, and DFT often gives such a metal moments that the real one lacks, so this one's may not be real."]}, "run_times": {"this_property": ["Our DFT code, r²SCAN single point with Bader charges (16 atoms, 144 k-points, spin-polarised): 1.9 min on 16 vCPUs (AMD EPYC)."]}}